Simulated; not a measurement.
{"series": "Ions by the loss of Cl from NClX, in the gas", "what_changes": "the ligand X", "about": "These values are gathered from the members' own records, and the series may have further members that aren't given here. A pair of members is compared in the methods that have both. The methods disagree on it if two put it in opposite orders, each by more than any stated margin, and it's otherwise too close to tell if one is within that margin. Signs are counted likewise. A percentage is null where the mean size is within the margin. Agreement between methods doesn't show that they're right.", "quantities": [{"quantity": "the threshold at 0 K of dissociative attachment, with the electron on what is lost, in eV", "methods_and_checks": ["A threshold is the least energy that an electron has to bring for the parts at rest, with no barrier or resonance calculated, and a negative one means that the step gives out energy. Single points in PySCF, in a triple-zeta basis with diffuse functions (quadruple zeta for CCSD(T)), on ωB97X-D3(BJ) structures, with a shared spin–orbit shift and, unless the value is vertical, zero-point energy. A member may never have been made. Each ion has the lowest form that any start reached. Other isomers weren't searched for, and may lie lower. Thresholds of attachment aren't checked against measurements."], "members": [{"member": "e⁻ + NHCl → NH + Cl⁻ (X = H)", "ωB97M-V": -0.9, "PBE0-D3(BJ)": -0.77, "r²SCAN-D4": -0.8, "B2GP-PLYP-D3(BJ)": -0.99, "CCSD(T)": -0.95}, {"member": "e⁻ + NFCl → NF + Cl⁻ (X = F)", "ωB97M-V": -1.53, "PBE0-D3(BJ)": -1.44, "r²SCAN-D4": -1.45, "B2GP-PLYP-D3(BJ)": -1.65, "CCSD(T)": -1.58}, {"member": "e⁻ + NCl2 → NCl + Cl⁻ (X = Cl)", "ωB97M-V": -1.63, "PBE0-D3(BJ)": -1.53, "r²SCAN-D4": -1.58, "B2GP-PLYP-D3(BJ)": -1.68, "CCSD(T)": -1.64}, {"member": "e⁻ + NClBr → NBr + Cl⁻ (X = Br)", "ωB97M-V": -1.5, "PBE0-D3(BJ)": -1.39, "r²SCAN-D4": -1.45, "B2GP-PLYP-D3(BJ)": -1.53, "CCSD(T)": -1.52}], "agreement": {"margin": 0.05, "all methods": {"on_each_member's_sign": {"agree": 4, "disagree": 0}, "on_each_pair's_order": {"agree": 4, "disagree": 0, "too_close_to_tell": 2}}, "PBE0-D3(BJ) against ωB97M-V": {"on_each_member's_sign": {"agree": 4, "disagree": 0}, "on_each_pair's_order": {"agree": 5, "disagree": 0, "too_close_to_tell": 1}, "mean_difference": 0.108, "mean_absolute_difference_as_percent_of_the_mean_size": 7.7, "mean_absolute_difference_in_changes_between_members_as_percent_of_their_mean_size": 5.9}, "r²SCAN-D4 against ωB97M-V": {"on_each_member's_sign": {"agree": 4, "disagree": 0}, "on_each_pair's_order": {"agree": 5, "disagree": 0, "too_close_to_tell": 1}, "mean_difference": 0.07, "mean_absolute_difference_as_percent_of_the_mean_size": 5.0, "mean_absolute_difference_in_changes_between_members_as_percent_of_their_mean_size": 8.1}, "B2GP-PLYP-D3(BJ) against ωB97M-V": {"on_each_member's_sign": {"agree": 4, "disagree": 0}, "on_each_pair's_order": {"agree": 4, "disagree": 0, "too_close_to_tell": 2}, "mean_difference": -0.0725, "mean_absolute_difference_as_percent_of_the_mean_size": 5.2, "mean_absolute_difference_in_changes_between_members_as_percent_of_their_mean_size": 14.0}, "CCSD(T) against ωB97M-V": {"on_each_member's_sign": {"agree": 4, "disagree": 0}, "on_each_pair's_order": {"agree": 5, "disagree": 0, "too_close_to_tell": 1}, "mean_difference": -0.0325, "mean_absolute_difference_as_percent_of_the_mean_size": 2.3, "mean_absolute_difference_in_changes_between_members_as_percent_of_their_mean_size": 6.8}}}, {"quantity": "the threshold at 0 K of dissociative ionisation, in eV", "methods_and_checks": ["A threshold is the least energy that an electron has to bring for the parts at rest, with no barrier or resonance calculated, and a negative one means that the step gives out energy. Single points in PySCF, in a triple-zeta basis with diffuse functions (quadruple zeta for CCSD(T)), on ωB97X-D3(BJ) structures, with a shared spin–orbit shift and, unless the value is vertical, zero-point energy. A member may never have been made. Each ion has the lowest form that any start reached. Other isomers weren't searched for, and may lie lower. The check that follows covers only the members that are marked as within it. On 16 measured thresholds of dissociative ionisation (of halomethanes, three hydrides and three carbonyls), ωB97M-V is off by a mean of 0.25 eV (2.1%), which passes the limit of 3% that was set beforehand, as do its trends."], "members": [{"member": "e⁻ + NHCl → NH⁺ + Cl + 2 e⁻ (X = H)", "note": "The methods disagree on the spin of NH⁺: the quartet is lower in PBE0-D3(BJ) and r²SCAN-D4, by up to 0.21 eV. The relaxed NH⁺ is taken as the doublet in every method. In the reference determinant of CCSD(T), NH⁺ is a mixture of spins (⟨S²⟩ is 1.07, against 0.75 for a pure doublet), which makes CCSD(T) less sure.", "ωB97M-V": 16.13, "PBE0-D3(BJ)": 16.45, "r²SCAN-D4": 16.4, "B2GP-PLYP-D3(BJ)": 16.04, "CCSD(T)": 16.06}, {"member": "e⁻ + NFCl → NF⁺ + Cl + 2 e⁻ (X = F)", "ωB97M-V": 14.25, "PBE0-D3(BJ)": 14.46, "r²SCAN-D4": 14.58, "B2GP-PLYP-D3(BJ)": 14.16, "CCSD(T)": 14.14}, {"member": "e⁻ + NCl2 → NCl⁺ + Cl + 2 e⁻ (X = Cl)", "ωB97M-V": 12.77, "PBE0-D3(BJ)": 13.0, "r²SCAN-D4": 13.01, "B2GP-PLYP-D3(BJ)": 12.68, "CCSD(T)": 12.65}, {"member": "e⁻ + NClBr → NBr⁺ + Cl + 2 e⁻ (X = Br)", "note": "In the reference determinant of B2GP-PLYP-D3(BJ), NBr⁺ is a mixture of spins (⟨S²⟩ is 1.01, against 0.75 for a pure doublet), which makes B2GP-PLYP-D3(BJ) less sure.", "ωB97M-V": 12.56, "PBE0-D3(BJ)": 12.74, "r²SCAN-D4": 12.74, "B2GP-PLYP-D3(BJ)": 12.59, "CCSD(T)": 12.34}], "agreement": {"margin": 0.05, "all methods": {"on_each_member's_sign": {"agree": 4, "disagree": 0}, "on_each_pair's_order": {"agree": 6, "disagree": 0}}, "PBE0-D3(BJ) against ωB97M-V": {"on_each_member's_sign": {"agree": 4, "disagree": 0}, "on_each_pair's_order": {"agree": 6, "disagree": 0}, "mean_difference": 0.235, "mean_absolute_difference_as_percent_of_the_mean_size": 1.7, "mean_absolute_difference_in_changes_between_members_as_percent_of_their_mean_size": 3.6}, "r²SCAN-D4 against ωB97M-V": {"on_each_member's_sign": {"agree": 4, "disagree": 0}, "on_each_pair's_order": {"agree": 6, "disagree": 0}, "mean_difference": 0.255, "mean_absolute_difference_as_percent_of_the_mean_size": 1.8, "mean_absolute_difference_in_changes_between_members_as_percent_of_their_mean_size": 3.9}, "B2GP-PLYP-D3(BJ) against ωB97M-V": {"on_each_member's_sign": {"agree": 4, "disagree": 0}, "on_each_pair's_order": {"agree": 6, "disagree": 0}, "mean_difference": -0.06, "mean_absolute_difference_as_percent_of_the_mean_size": 0.5, "mean_absolute_difference_in_changes_between_members_as_percent_of_their_mean_size": 3.0}, "CCSD(T) against ωB97M-V": {"on_each_member's_sign": {"agree": 4, "disagree": 0}, "on_each_pair's_order": {"agree": 6, "disagree": 0}, "mean_difference": -0.13, "mean_absolute_difference_as_percent_of_the_mean_size": 0.9, "mean_absolute_difference_in_changes_between_members_as_percent_of_their_mean_size": 3.8}}}, {"quantity": "the threshold at 0 K of dissociative attachment, with the electron on what remains, in eV", "methods_and_checks": ["A threshold is the least energy that an electron has to bring for the parts at rest, with no barrier or resonance calculated, and a negative one means that the step gives out energy. Single points in PySCF, in a triple-zeta basis with diffuse functions (quadruple zeta for CCSD(T)), on ωB97X-D3(BJ) structures, with a shared spin–orbit shift and, unless the value is vertical, zero-point energy. A member may never have been made. Each ion has the lowest form that any start reached. Other isomers weren't searched for, and may lie lower. Thresholds of attachment aren't checked against measurements."], "members": [{"member": "e⁻ + NHCl → NH⁻ + Cl (X = H)", "ωB97M-V": 2.38, "PBE0-D3(BJ)": 2.52, "r²SCAN-D4": 2.47, "B2GP-PLYP-D3(BJ)": 2.28, "CCSD(T)": 2.26}, {"member": "e⁻ + NFCl → NF⁻ + Cl (X = F)", "ωB97M-V": 1.8, "PBE0-D3(BJ)": 1.99, "r²SCAN-D4": 2.03, "B2GP-PLYP-D3(BJ)": 1.7, "CCSD(T)": 1.74}, {"member": "e⁻ + NCl2 → NCl⁻ + Cl (X = Cl)", "note": "In ωB97M-V the form found of NCl⁻ lies 0.07 eV above N and Cl⁻, so it's at best metastable, and a loose complex of those would be lower.", "ωB97M-V": 1.28, "PBE0-D3(BJ)": 1.42, "r²SCAN-D4": 1.44, "B2GP-PLYP-D3(BJ)": 1.2, "CCSD(T)": 1.22}, {"member": "e⁻ + NClBr → NBr⁻ (as loosely held pieces) + Cl (X = Br)", "note": "NBr⁻ has 1 stretched or broken N–Br bond (2.95 Å). Without the long bond, its pieces are N (Hirshfeld charge -0.15) and Br (Hirshfeld charge -0.85). So this value isn't comparable with an intact ion's.", "ωB97M-V": 0.84, "PBE0-D3(BJ)": 1.04, "r²SCAN-D4": 0.97, "B2GP-PLYP-D3(BJ)": 0.7, "CCSD(T)": 0.68}], "agreement": {"margin": 0.05, "all methods": {"on_each_member's_sign": {"agree": 4, "disagree": 0}, "on_each_pair's_order": {"agree": 6, "disagree": 0}}, "PBE0-D3(BJ) against ωB97M-V": {"on_each_member's_sign": {"agree": 4, "disagree": 0}, "on_each_pair's_order": {"agree": 6, "disagree": 0}, "mean_difference": 0.168, "mean_absolute_difference_as_percent_of_the_mean_size": 10.6, "mean_absolute_difference_in_changes_between_members_as_percent_of_their_mean_size": 4.5}, "r²SCAN-D4 against ωB97M-V": {"on_each_member's_sign": {"agree": 4, "disagree": 0}, "on_each_pair's_order": {"agree": 6, "disagree": 0}, "mean_difference": 0.152, "mean_absolute_difference_as_percent_of_the_mean_size": 9.7, "mean_absolute_difference_in_changes_between_members_as_percent_of_their_mean_size": 8.8}, "B2GP-PLYP-D3(BJ) against ωB97M-V": {"on_each_member's_sign": {"agree": 4, "disagree": 0}, "on_each_pair's_order": {"agree": 6, "disagree": 0}, "mean_difference": -0.105, "mean_absolute_difference_as_percent_of_the_mean_size": 6.7, "mean_absolute_difference_in_changes_between_members_as_percent_of_their_mean_size": 3.5}, "CCSD(T) against ωB97M-V": {"on_each_member's_sign": {"agree": 4, "disagree": 0}, "on_each_pair's_order": {"agree": 6, "disagree": 0}, "mean_difference": -0.1, "mean_absolute_difference_as_percent_of_the_mean_size": 6.3, "mean_absolute_difference_in_changes_between_members_as_percent_of_their_mean_size": 7.0}}}]}